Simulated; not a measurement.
{"formula": "SrCu2F8", "space_group": "I422", "property": "electric field gradients and quadrupole couplings", "method": {"name": "r²SCAN", "program": "dft", "known_error": "In our tests on 74 crystals, 83 quadrupole couplings of various elements lay typically 10% from the measured ones, and within 25% four times in five, though small ones can be far off."}, "notes": ["The gradients are for atoms at rest. Vzz is the tensor's principal value of largest size. A coupling is the size of eQVzz/h, for the isotope's tabulated quadrupole moment Q (Stone, IAEA, INDC(NDS)-0833, 2021).", "The remaining notes are on the crystal's structure and ground state.", "In our tests on oxides and fluorides of Cu or Ag that is beyond divalent, the gap in r²SCAN was typically 45 to 65% narrower than HSE06's, which may itself be too wide."], "caution": "The crystal's structure or ground state is in some doubt; see the notes after the results.", "values": {"sites": {"Sr": {"Vzz_1e21_V_per_m2": -1.54, "asymmetry": 0.0, "isotope": "87Sr", "quadrupole_coupling_size_MHz": 11.4, "highest_NQR_line_MHz": 1.89}, "Cu": {"Vzz_1e21_V_per_m2": -23.7, "asymmetry": 0.02, "Vzz_axis": "at right angles to c", "isotope": "63Cu", "quadrupole_coupling_size_MHz": 126, "highest_NQR_line_MHz": 63.2}, "F": {"Vzz_1e21_V_per_m2": 20.7, "asymmetry": 0.1}}}, "structure": {"cell": {"a": 5.426, "c": 10.891}, "sites": [["Sr", "2a", 0, 0, 0], ["Cu", "4d", 0, 0.5, 0.25], ["F", "16k", 0.1596, 0.3334, 0.8626]], "relaxed_in": "r²SCAN", "starting_structure": "a calculated one, made by putting other elements into a structure from the Materials Project or the Crystallography Open Database and relaxing it with the learned potential PET-OMat"}, "ground_state": {"method": "r²SCAN", "program": "dft", "energy_above_hull_meV_per_atom": 61, "magnetic_order": "none"}, "notes_on_the_results": {"notes": ["Among the atoms of Cu, Vzz lies along 2 different directions.", "By Löwdin's projections, Cu's d orbitals hold 8.95 electrons, and dxy + dx²−y² − (dxz + dyz)/2 − dz² is −0.91, with z along the axis of Vzz. These counts move charge from anions to cations, so they compare only between sites with like neighbours, and to about 0.03 electron. A positive imbalance makes Vzz more positive, but uneven p orbitals, which aren't counted, often outweigh it.", "The remaining notes are on the crystal's structure and ground state.", "Another structure of this formula, one from Alexandria in space group C2, lies 7 meV per atom below the crystal."]}, "run_times": {"this_property": ["r²SCAN single point with electric field gradients (11 atoms, 245 k-points): 10 s on 4 vCPUs (AMD EPYC).", "r²SCAN single point (11 atoms, 245 k-points): 13 s on 4 vCPUs (AMD EPYC).", "Together these used 92 vCPU-seconds."]}}